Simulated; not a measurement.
{"formula": "ZnHfN2", "space_group": "R-3m", "property": "band gap", "method": {"name": "HSE06, without phonons or spin–orbit coupling, but for the values that name the coupling", "program": "dft", "known_error": "In our tests on 150 semiconductors to which it gave 1 to 4 eV, HSE06 missed the measured gap by 0.3 eV on average, and was up to about 1 eV too narrow in ionic ones."}, "notes": ["The change that spin–orbit coupling makes to the gap is from HSE06 made self-consistent with it.", "In our tests on 16 gaps under 4 eV, HSE06 with the coupling was 0.2 eV narrower than measured on average, and it can be 1 eV narrower in an ionic crystal.", "Coordinates of k are in the reciprocal axes of the conventional cell."], "structure": {"cell": {"a": 3.326, "c": 17.271}, "sites": [["Zn", "3a", 0, 0, 0], ["Hf", "3b", 0, 0, 0.5], ["N", "6c", 0, 0, 0.1044]], "relaxed_in": "r²SCAN", "starting_structure": "a calculated one from the Alexandria database"}, "values": {"band_gap_eV": 2.25, "gap_type": "indirect", "valence_top_at": "zone-boundary point k = (0, 0, 1.5)", "conduction_bottom_at": "zone-boundary point k = (0.5, 0, 0.5)", "least_direct_gap_eV": 3.22, "least_direct_gap_at": "zone-boundary point k = (0.5, 0, 0.5)", "band_gap_with_spin_orbit_eV": 2.18, "least_direct_gap_with_spin_orbit_eV": 3.2}, "ground_state": {"method": "r²SCAN", "program": "dft", "energy_above_hull_meV_per_atom": 99, "band_gap_eV": 1.58, "band_gap_with_spin_orbit_eV": 1.52, "magnetic_order": "none"}, "notes_on_the_results": {"notes": ["The remaining notes are on the crystal's structure and ground state.", "The crystal lies 99 meV per atom above another structure of this formula, one from the Materials Project in space group P3m1."]}, "run_times": {"this_property": ["HSE06 single point with band energies, 2 runs (4 atoms, bands at 2 k-points): 7 s (64 k-points) and 8 s (196 k-points) on 16 vCPUs (AMD EPYC).", "HSE06+SOC single point with band energies (4 atoms, 64 k-points, bands at 2 k-points): 21 s on 16 vCPUs (AMD EPYC).", "Together these used 9.6 vCPU-minutes."]}}